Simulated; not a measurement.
{"formula": "Cu2Ga2SeS3", "space_group": "C2", "property": "refractive index and optical absorption", "method": {"name": "r²SCAN by independent particles, moved to HSE06's gap, without excitons, local fields, phonons or spin–orbit coupling", "program": "dft", "known_error": "In our tests on 54 crystals with direct gaps over 1.2 eV, it missed the refractive index measured below the gap by 3% on average, while Abbe numbers were about a quarter too high, and absorption near the edge was often only half the measured."}, "notes": ["The onsets share the error of HSE06's gap. In our tests on 80 compounds of Cu or Ag, HSE06 missed the measured gap by 0.35 eV on average, and was usually too narrow.", "The remaining notes are on the crystal's structure and ground state.", "r²SCAN puts Cu's and Ag's filled d levels too high, so such a compound's gap is typically 0.6 to 1.1 eV too narrow, and can close."], "caution": "Some of these results are doubtful; see the notes after them.", "values": {"refractive_index_at_long_wavelengths": 2.64, "electronic_permittivity": 6.97, "refractive_index_at_589_nm": 2.97, "refractive_index_at_589_nm_by_polarisation": {"nearly perpendicular to the bc plane": 2.93, "at 7° from c": 2.97, "along b": 3.0}, "birefringence_at_long_wavelengths": 0.027, "birefringence_at_589_nm": 0.066, "abbe_number": null, "onset_of_direct_absorption_at_1_per_μm_eV": 2.05, "onset_above_band_gap_eV": 0.12, "onset_of_direct_absorption_at_10_per_μm_eV": 3.08, "direct_absorption_at_589_nm_per_μm": 1.7, "efficiency_of_an_ideal_solar_cell_0.5_μm_thick_by_direct_absorption_percent": 21.0}, "structure": {"cell": {"a": 11.927, "b": 5.38, "c": 5.398, "beta": 116.68}, "sites": [["Cu", "4c", 0.1324, 0, 0.868], ["Ga", "4c", 0.1267, 0.4803, 0.3825], ["Se", "2a", 0, 0.7442, 0], ["S", "2b", 0, 0.2351, 0.5], ["S", "4c", 0.2498, 0.2353, 0.2522]], "relaxed_in": "r²SCAN", "starting_structure": "a calculated one from the Open Quantum Materials Database"}, "ground_state": {"method": "r²SCAN", "program": "dft", "energy_above_hull_meV_per_atom": 5, "magnetic_order": "none"}, "notes_on_the_results": {"notes": ["Every transition is moved up by 0.86 eV, which makes the least direct gap 1.94 eV, as in HSE06. That is also its band gap.", "The transition across r²SCAN's least direct gap, at Γ, is allowed: its Kane energy 2|p|²/m is 1.7 eV, as a mean over polarisations.", "Some polarisation reaches 1 per μm at 1.96 eV, and at 2.13 eV all of them do, a spread of 0.17 eV.", "Up to 9 eV, the mean ε₂, smoothed, has peaks of 6.0 at 3.5 eV, 7.4 at 5.3 eV and 9.4 at 6.9 eV.", "Light of 589 nm lies above the direct gap, so the index there is the real part of a complex one, which we haven't tested and which can change fast with the wavelength. The mean index rises by 0.1380 from 656 to 486 nm, for an Abbe number of 14.3, which doesn't count, since the crystal absorbs at or near those wavelengths.", "Sunlight (AM1.5G) offers 16.1 mA/cm² above the band gap of 1.94 eV, of which a film 500 nm thick on a mirror, with no reflection at its front, absorbs 14.0. With only the radiative loss of a perfect absorber with that gap, a film's efficiency would be 21.0%."]}, "run_times": {"this_property": ["HSE06 single point (8 atoms, 5×5×5 k-mesh): 52 s on 16 vCPUs (AMD EPYC).", "r²SCAN single point with independent-particle optics, 2 runs (8 atoms, 128 k-points): 12 s (1 k-point for the optics, 12 empty bands) and 7.2 min (31 empty bands) on 4 vCPUs (AMD EPYC).", "Together these used 43 vCPU-minutes."]}}